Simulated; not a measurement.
{"what": "The least recoil energy that knocks F off a surface, as in sputtering and in the ion step of plasma atomic layer etching", "surface": "GaN(0001), with three F for every four top Ga atoms", "kick": "It's given to the F atom, along the outward normal.", "series": "Other records change the material, its ending, the modifier, its coverage, the kicked atoms or the angle.", "method": "Born–Oppenheimer molecular dynamics in plane-wave PAW DFT, with r²SCAN in VASP, a cutoff of 400 eV and no dipole correction. It has Γ alone, Gaussian smearing of 0.08 eV, whose free energy it follows, and the PAW files F, Ga_d, H and N.", "search": "The kicked atoms are given one common velocity, and the rest start still, at 0 K. Velocity Verlet moves them on VASP's forces, with no thermostat and a time step that keeps each move under about 0.1 Å. As bonds stretch, the electrons are solved again from spin-polarised starts, and a lower state is taken. A trial near the threshold then goes back to about where that state became the lower. The energy that it still gains is added to the outward motion of the kicked atoms and their ligands. A trial ends once the leading atom has turned back, or has come clear, with whatever it carries, by 2.5 Å more than the covalent radii's sum and at least 4 Å, or by 0.8 Å less once it's over the whole slab and pulled by under 0.2 eV/Å. One that does neither in 1.6 ps or 700 steps, or that nears the slab's next image, counts as not leaving. One that is clear counts as leaving if it has energy to spare. That is its kinetic energy along the normal, less the binding that remains and the numerical drift of the total energy, of which a hot molecule, or one with atoms that weren't kicked, is charged only its rise's share. The binding comes from the slab and the fragment calculated apart, each neutral and as it stands. Kicks are tried until one that takes it off and one that doesn't lie within 6%. That assumes that a stronger kick never does less, which can fail where the atom runs into others or can take them with it. Where that seemed likely, a weaker kick was tried too.", "limits": "This is one site and one direction, and counts only the first flight. What leaves is taken to be neutral, and the electrons stay in their lowest state that was found. Their total spin is free to change, which a real flight may be too quick for, and would then cost more. There are no vibrations, which would spread the threshold, and no spin–orbit coupling, which would lower it for a heavy open-shell atom. It isn't the ion energy at which sputtering begins, since an ion passes on only part of its energy, and that has to be turned outwards.", "check_against_measurements": "Three thresholds in r²SCAN were checked against electron-beam damage. A threshold's largest part is the energy to free an atom, which was checked by 24 elements' cohesive energies, without zero-point or spin–orbit terms. In r²SCAN those are a mean of 0.36 eV (6%) off, and the differences between elements 0.51 eV (25%), of which 94% have the right sign. The three thresholds meet the marks that were set beforehand, and those differences miss theirs, of 20%. Neither check has a surface of this sort, so it's unchecked.", "slab": "Ga₄₈F₉H₉N₄₈, over 105 Å². The slab was cut from the bulk crystal, with 4 bilayers, and H on three in four of the back's N atoms, which fills its bands. The lowest 2 bilayers and those H are held. The top's arrangement is the lowest in DFT of several that annealing with the learned potential PET-MAD-S proposed. The slab is undoped, so the field of the crystal's spontaneous polarisation isn't screened by carriers. In the pattern that was calculated for this cell, two F in three lean into uneven bridges. Its lattice is r²SCAN+rVV10's, from our DFT code. Its free atoms were relaxed in r²SCAN in VASP, to a largest force of 0.04 eV/Å.", "threshold_in_r²SCAN": {"eV": 5.73, "between_eV": [5.436, 5.735], "found": "where the spare energy vanishes, by interpolation", "the_F_leaves_just_above_it_as": "F", "ratio_to_the_frozen_removal_energy": 1.03}, "the_kicked_atoms": {"about": "In r²SCAN, before the kick. Bonds are judged by distance, up to 1.25 times the covalent radii's sum, but none is counted between a compound's cations, and only one for an H on a non-metal. Bader's charges scatter by about 0.1 e between like atoms.", "kicked_mass_Da": 19.0, "depth_of_the_F_under_the_highest_atom_Å": 0.0, "bonds_to_the_rest_Å": {"F–Ga": [1.79]}, "Bader_charges_e": {"the_kicked_F": -0.74, "mean_of_the_atoms_that_hold_it": {"Ga": 1.73}}, "the_slab's_gap_on_these_k_points_eV": 2.51}, "frozen_removal_energy": {"about": "The energy to take the kicked atoms far away with every atom frozen, theirs and the slab's, as single points on the r²SCAN structure. The slab and the free atoms are each neutral, and each the lowest that a few starting spins led to. The other methods start from r²SCAN's electronic states, and only rVV10 has long-range dispersion. Nothing relaxes, so it's more than a desorption energy.", "eV": {"r²SCAN": 5.55, "r²SCAN+rVV10": 5.6, "PBEsol": 5.75, "RPBE": 5.25, "HSE06": 5.5}, "the_methods": "agree that it costs energy", "spread_eV": 0.5, "spread_%_of_r²SCAN's": 9.0, "moments_in_r²SCAN_μB": {"free F": 1, "the slab that is left": 1.0}}, "trials_in_r²SCAN": [{"kick_eV": 5.436, "outcome": "F comes clear, but would fall back", "after_fs": 76, "steps_calculated": 35, "highest_rise_Å": 2.82, "kinetic_energy_along_the_normal_eV": 0.4, "binding_that_remains_eV": 0.65, "spare_eV": -0.29, "gained_by_changes_of_spin_state_eV": 0.02, "drift_of_the_total_energy_%_of_the_kick": 0.7}, {"kick_eV": 5.735, "outcome": "F leaves", "after_fs": 65, "steps_calculated": 32, "highest_rise_Å": 2.78, "kinetic_energy_along_the_normal_eV": 0.71, "binding_that_remains_eV": 0.69, "spare_eV": 0.0, "gained_by_changes_of_spin_state_eV": 0.02, "drift_of_the_total_energy_%_of_the_kick": 0.4}, {"kick_eV": 6.05, "outcome": "F leaves", "after_fs": 57, "steps_calculated": 31, "highest_rise_Å": 2.75, "kinetic_energy_along_the_normal_eV": 1.07, "binding_that_remains_eV": 0.72, "spare_eV": 0.31, "gained_by_changes_of_spin_state_eV": 0.02, "drift_of_the_total_energy_%_of_the_kick": 0.6}, {"kick_eV": 8.076, "outcome": "F leaves", "after_fs": 39, "steps_calculated": 30, "highest_rise_Å": 2.68, "kinetic_energy_along_the_normal_eV": 3.17, "binding_that_remains_eV": 0.82, "spare_eV": 2.32, "gained_by_changes_of_spin_state_eV": 0.02, "drift_of_the_total_energy_%_of_the_kick": 0.3}], "the_slowest_flight_that_left": {"about": "In r²SCAN, after the kick of 5.735 eV. The rise, the kinetic energy and the pull are along the normal, for the centre of mass of the kicked atoms with any ligands that hung on them, less any that have broken away. Their moment is that within the PAW spheres, which hold only part of it.", "columns": ["fs", "rise_Å", "kinetic_energy_eV", "the_cell's_potential_energy_eV", "pull_back_eV_per_Å", "moment_μB"], "rows": [[7.38, 0.53, 4.35, 1.39, 3.39, 0.0], [16.32, 1.06, 2.73, 2.95, 2.56, 0.0], [25.64, 1.5, 1.76, 3.86, 1.81, 0.0], [39.69, 2.03, 1.14, 4.51, 0.86, 0.42], [56.3, 2.55, 0.81, 4.86, 0.41, 0.51]], "hardest_pull_eV_per_Å": 3.46, "at_a_rise_of_Å": 0.45, "as_F_comes_clear": {"angle_from_the_normal_deg": 2, "kinetic_energy_of_its_sideways_motion_eV": 0.0, "kinetic_energy_of_the_slab_eV": 0.11, "largest_move_of_an_atom_of_the_slab_Å": 0.25}}, "least_energy_of_a_particle_that_could_give_the_kick": {"about": "By the kinematics of one elastic head-on collision, from the r²SCAN threshold. They hold only for one direct hit from behind the atom, as by an electron that has crossed a thin foil, and aren't thresholds for a plasma's ions.", "an_ion_eV": {"He": 9.97, "Ne": 5.74, "Ar": 6.56, "Kr": 9.51, "Xe": 13.0}, "an_electron_keV": 47.4}, "tests_of_the_method": {"The frozen removal energy in r²SCAN on a shifted 2×2 mesh": {"eV": 5.7, "difference_eV": 0.14, "difference_%": 2.6}, "The frozen removal energy in r²SCAN with harder or semicore PAW files at 600 eV": {"eV": 5.54, "difference_eV": -0.01, "difference_%": -0.2}}, "structure": {"about": "In Å, with atoms counted from 0.", "cell": [[11.006, 0.0, 0.0], [-5.503, 9.531, 0.0], [0.0, 0.0, 25.2]], "symbols": ["N", "N", "N", "N", "N", "N", "N", "N", "N", "N", "N", "N", "Ga", "Ga", "Ga", "Ga", "Ga", "Ga", "Ga", "Ga", "Ga", "Ga", "Ga", "Ga", "N", "N", "N", "N", "N", "N", "N", "N", "N", "N", "N", "N", "Ga", "Ga", "Ga", "Ga", "Ga", "Ga", "Ga", "Ga", "Ga", "Ga", "Ga", "Ga", "N", "N", "N", "N", "N", "N", "N", "N", "N", "N", "N", "N", "Ga", "Ga", "Ga", "Ga", "Ga", "Ga", "Ga", "Ga", "Ga", "Ga", "Ga", "Ga", "N", "N", "N", "N", "N", "N", "N", "N", "N", "N", "N", "N", "Ga", "Ga", "Ga", "Ga", "Ga", "Ga", "Ga", "Ga", "Ga", "Ga", "Ga", "Ga", "H", "H", "H", "H", "H", "H", "H", "H", "H", "F", "F", "F", "F", "F", "F", "F", "F", "F"], "positions": [[-0.917, 4.766, 2.953], [-0.921, 7.943, 3.02], [-3.667, 9.528, 3.02], [1.836, 3.18, 3.02], [1.836, 6.351, 3.02], [4.586, 1.588, 2.953], [4.582, 4.766, 3.02], [4.586, 7.943, 2.953], [7.339, 0.003, 3.02], [7.339, 3.174, 3.02], [-3.667, 6.357, 3.02], [10.085, 1.588, 3.02], [-1.795, 6.286, 3.603], [3.708, 0.068, 3.603], [0.917, 1.588, 3.64], [0.838, 4.766, 3.603], [0.917, 7.943, 3.64], [3.708, 3.109, 3.603], [3.708, 6.422, 3.603], [3.708, 9.463, 3.603], [6.341, 1.588, 3.603], [6.42, 4.766, 3.64], [6.341, 7.943, 3.603], [-1.795, 3.245, 3.603], [-1.834, 6.354, 5.559], [3.668, 0.0, 5.559], [0.917, 1.588, 5.559], [0.917, 4.766, 5.559], [0.917, 7.943, 5.559], [3.668, 3.177, 5.559], [3.668, 6.354, 5.559], [9.171, 0.0, 5.559], [6.42, 1.588, 5.559], [6.42, 4.766, 5.559], [-4.586, 7.943, 5.559], [-1.834, 3.177, 5.559], [-0.917, 4.766, 6.197], [-0.917, 7.943, 6.197], [1.834, 0.0, 6.197], [1.834, 3.177, 6.197], [1.834, 6.354, 6.197], [4.586, 1.588, 6.197], [4.586, 4.766, 6.197], [4.586, 7.943, 6.197], [7.337, 0.0, 6.197], [7.337, 3.177, 6.197], [-3.668, 6.354, 6.197], [-0.917, 1.588, 6.197], [-0.935, 4.746, 8.126], [-0.888, 7.937, 8.124], [1.83, 0.002, 8.157], [1.825, 3.149, 8.125], [1.834, 6.359, 8.157], [4.612, 1.595, 8.126], [4.57, 4.785, 8.124], [4.586, 7.942, 8.192], [1.832, 9.529, 8.19], [7.337, 3.177, 8.157], [-3.677, 6.377, 8.124], [-0.914, 1.59, 8.191], [-1.834, 6.354, 8.72], [3.69, 0.0, 8.725], [0.926, 1.582, 8.847], [0.906, 4.747, 8.725], [0.919, 7.932, 8.846], [3.669, 3.177, 8.72], [3.659, 6.351, 8.84], [9.172, 0.0, 8.849], [6.422, 1.599, 8.84], [6.409, 4.784, 8.731], [-4.577, 7.949, 8.84], [9.161, 3.182, 8.84], [-1.834, 6.355, 10.627], [3.787, 0.0, 10.624], [0.967, 1.562, 10.852], [0.858, 4.662, 10.625], [0.916, 7.887, 10.85], [3.668, 3.178, 10.627], [3.621, 6.324, 10.845], [9.171, 0.0, 10.834], [6.419, 1.644, 10.845], [6.36, 4.869, 10.629], [-4.536, 7.968, 10.845], [9.123, 3.206, 10.847], [-0.93, 4.832, 11.342], [-0.968, 7.899, 11.343], [2.037, -0.001, 11.416], [1.899, 3.199, 11.344], [1.733, 6.178, 11.416], [4.535, 1.633, 11.341], [4.571, 4.699, 11.344], [4.596, 7.924, 11.429], [7.317, 0.001, 11.434], [7.235, 3.352, 11.416], [-3.603, 6.333, 11.345], [-0.908, 1.605, 11.434], [-0.904, 7.943, 2.0], [1.827, 0.012, 2.0], [1.827, 3.165, 2.0], [1.827, 6.366, 2.0], [4.599, 4.766, 2.0], [1.827, 9.519, 2.0], [7.33, 3.189, 2.0], [7.33, 6.342, 2.0], [-0.904, 1.588, 2.0], [-2.393, 8.099, 12.69], [3.118, 1.436, 12.692], [2.441, 4.535, 12.69], [-0.045, 5.965, 12.691], [4.747, 7.661, 13.189], [7.009, 0.006, 13.193], [5.458, 3.564, 12.69], [7.943, 5.005, 12.691], [-0.761, 1.868, 13.194]], "held_atoms": [0, 1, 2, 3, 4, 5, 6, 7, 8, 9, 10, 11, 12, 13, 14, 15, 16, 17, 18, 19, 20, 21, 22, 23, 24, 25, 26, 27, 28, 29, 30, 31, 32, 33, 34, 35, 36, 37, 38, 39, 40, 41, 42, 43, 44, 45, 46, 47, 96, 97, 98, 99, 100, 101, 102, 103, 104], "kicked_atoms": [109], "direction_of_the_kick": [0, 0, 1], "moves_of_over_0.2_Å_by_the_end_of_the_trial_at_5.735_eV": {"Ga 91": [-0.01, 0.02, 0.25], "F 109": [-0.04, 0.07, 2.78]}}, "run_times": ["r²SCAN relaxation in VASP (114 atoms): 793 s on 32 vCPUs (Intel Xeon).", "single point in VASP (r²SCAN), 10 runs (113 to 114 atoms): 144 to 809 s each on 32 vCPUs (AMD EPYC, Intel Xeon).", "single points of a free atom or molecule in VASP, in several spin states (r²SCAN), 2 runs (1 atoms): 45 to 84 s each on 16 vCPUs (AMD EPYC).", "a leg of a r²SCAN trajectory in VASP, 6 runs (114 atoms): 1,356 to 5,071 s each on 32 vCPUs (AMD EPYC, Intel Xeon).", "single points in VASP (r²SCAN, r²SCAN+rVV10, PBEsol, RPBE), 2 runs (113 to 114 atoms): 204 to 401 s each on 32 vCPUs (AMD EPYC).", "single points of a free atom or molecule in VASP, in several spin states (r²SCAN, r²SCAN+rVV10, PBEsol, RPBE) (1 atoms): 59 s on 16 vCPUs (AMD EPYC).", "r²SCAN single point in VASP, with Bader's charges by critic2 (114 atoms): 163 s on 32 vCPUs (Intel Xeon).", "single points in VASP (r²SCAN, HSE06), 2 runs (113 to 114 atoms): 804 to 1,824 s each on 32 vCPUs (AMD EPYC).", "single points of a free atom or molecule in VASP, in several spin states (r²SCAN, HSE06) (1 atoms): 47 s on 16 vCPUs (AMD EPYC)."]}